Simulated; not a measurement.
{"film": "amorphous InGaZnO₄", "defect": "one added H", "method": "Plane-wave PAW DFT in VASP 6.6.1, with the potentials In_d, Ga_d_GW, Zn, O and H, at 450 eV, in a periodic amorphous cell of about 72 metal atoms, made self-consistent at the one k-point (¼, ¼, ¼). Each run begins with a rough one in PBEsol, which in a charged cell gives a BRMIX warning, as it starts from neutral atoms. Every run is a single point at a structure that r²SCAN relaxed in our DFT code, in a cell that a learned potential had quenched. A defect's structure is a minimum from a search about one site. It needn't be the lowest there, nor its charge the stable one. The cell has one defect for about 100 O, and a uniform background cancels any charge. Its O are matched to the perfect film's by the least movement, which also names any vacant site, and a distance from the defect is from the nearest of that site and its H. r²SCAN and LAK are meta-GGAs, and HSE06 is a screened hybrid. A shift is a core electron's binding energy, as XPS sees it, less its element's mean in the perfect cell. An initial-state shift has no hole, and is that of the depth of r²SCAN's 1s level, for the metals too. A shift with the hole comes from the cost in total energy of taking an electron from one atom's O 1s, In 3d, Ga 2p or Zn 2p shell and out of the cell, while the valence electrons relax, without spin, and the atoms and the other core electrons are held. That cost less the 1s level's depth is set against its mean over eight O, or two atoms of that metal, drawn at random from the perfect cell, and the difference is added to the initial-state shift. A defect's cell is aligned with the perfect one on the levels of the half of the atoms that lie furthest from the defect. The atoms described are any hydroxyl's O, the nearest metal to any H on metal and, where electrons are trapped, the nearby metal or pair of metals whose spheres gain most s electrons in r²SCAN. Beside an H, those must also match the metals that hold the electrons in our DFT code. If that leaves no O or no metal, the most changed one is added, which is that within 4 Å whose 1s level the defect moves most, up or down. In, Ga and Zn count as bonded to O within 2.65, 2.35 and 2.5 Å, and to H within 2.45, 2.2 and 2.25, and H to O within 1.3.", "film's_making": "The film is modelled by 8 cubic, periodic and stoichiometric cells of 168 atoms, with no surface and no hydrogen of their own. A learned potential cooled each from a melt, at 10 K/ps from 1,900 to 700 K, at no pressure. r²SCAN relaxed the cells to zero pressure, though a cube keeps a shear stress of about 1 GPa, and aged them: it put a vacancy (neutral, and +2) or a proton at each O, or a hydride beside each metal atom, relaxed, undid that and relaxed again, and kept any form that was over 0.04 eV lower with no O–O or metal–metal bond. A wider search can still find lower ones. A sputtered or ALD film isn't made so, and its structure may differ.", "known_errors": "An initial-state shift can have the wrong sign beside a defect: in our first 450 or so defects, r²SCAN's hole added 0.4 to 1.0 eV at a hydroxyl, and took 0.3 to 1.0 eV from a metal with trapped electrons, 0.2 ± 0.1 from a hydride's metal and 0.1 ± 0.2 from an O beside a vacancy. Beside a charged defect that was alone, with no free carriers, the shifts would be roughly 0.2 eV higher for each positive charge and lower for each negative one, which can be 100% of them, and that isn't added. The few drawn atoms leave the zero of the shifts with a hole unsure by about 0.04 eV, or 8% of a shift of 0.5 eV. In five defects' cells, a cutoff of 600 eV or four k-points moved r²SCAN's shifts by at most 0.01 eV, or 2% of their mean size. Between gases, such shifts were within about 5% of those of PySCF with all electrons, though each metal had only two or three gases. No larger cell was tried, and no second code has repeated a film.", "lab_check": "Against hydroxyls' measured O 1s shifts in eight crystalline hydroxides and oxyhydroxides, r²SCAN's were 14% (0.16 eV) off on average, mostly too small, which passes our bar of 25%. LAK's and HSE06's were 12% off. In amorphous InGaZnO₄, ZnGa₂O₄ and ZnAl₂O₄, seven separations of O 1s from a metal's line, less the same in that metal's own oxide, were 92% (0.23 eV) off in r²SCAN, which misses that bar, though the sources themselves scatter by 0.1 to 0.3 eV. The shifts of metal–metal bonds in GaSe and InSe had the right sign and were 33% too small, but are too few for a test. No shift at a vacancy or a hydride was checked.", "series": "XPS shifts: added H atoms in amorphous InGaZnO₄", "cell": {"name": "cell 5, site 80", "atoms_with_no_defect": "In24 Ga24 Zn24 O96", "side_Å": 12.84, "film's_density_g/cm³": 5.84}, "charge": "−1", "hydrogen_is": "H on metal", "atoms_within_4_Å_of_the_defect_or_described_below,_by_their_numbers_in_this_cell,_xyz_in_Å": "H 168: 0.00 0.00 0.00; In 9: -1.01 -1.34 0.94; In 21: 1.78 0.06 -0.84; O 138: 1.59 -2.07 -0.62; O 80: 1.93 1.88 0.52; O 83: -1.53 -2.30 -0.77; O 140: -2.16 0.08 1.97; O 87: 0.47 -1.49 2.49; O 163: 1.19 1.67 -2.17; O 86: -0.88 2.80 1.07; O 165: -0.38 -0.88 -2.99; Zn 62: -2.13 -1.18 -2.19; Zn 54: 1.76 -2.41 1.38; Ga 39: -2.35 1.81 1.51; Zn 71: 0.88 2.60 2.04; Zn 69: 1.74 3.15 -0.90; O 79: 0.07 1.41 3.48; In 14: 0.78 -2.55 -2.68; Ga 34: 0.79 -0.24 3.81; O 118: -3.55 0.04 -1.64; O 114: -2.15 2.87 -1.56; O 153: 3.89 0.24 -0.46; O 94: -0.32 -3.77 1.13", "about_this_form": ["This form came from a search for H on metal, which usually isn't the lowest at this charge: in r²SCAN a hydroxyl beside a metal–metal bond is often lower."], "atoms": [{"line": "O 1s of atom 138", "is": "the most changed O within 4 Å", "neighbours_(and_how_many_O_each_metal_has)": "Zn at 2.03 Å (5 O), In at 2.16 Å (5 O), Zn at 2.17 Å (5 O), In at 2.27 Å (5 O)", "from_the_defect_Å": 2.69, "in_the_perfect_film": "Zn at 2.02 Å (4 O), In at 2.05 Å (5 O), In at 2.25 Å (5 O), In at 2.34 Å (6 O)", "moved_from_there_Å": 0.87, "initial-state_shift_in_r²SCAN_eV": -0.52, "of_which_the_change_from_the_perfect_film_eV": -0.81, "shift_with_the_hole_eV": {"r²SCAN": -0.89, "LAK": -0.92, "HSE06": -0.92}}, {"line": "In 3d of atom 9", "is": "the nearest metal to an H on metal", "neighbours": "O at 2.03, 2.10, 2.15, 2.40 and 2.53 Å; H at 1.92 Å; nearest metal Zn at 3.00 Å", "from_the_defect_Å": 1.92, "in_the_perfect_film": "O at 2.05, 2.10, 2.14, 2.29, 2.33 and 2.34 Å; nearest metal Zn at 2.95 Å", "moved_from_there_Å": 0.26, "initial-state_shift_in_r²SCAN_eV": -0.14, "of_which_the_change_from_the_perfect_film_eV": -0.13, "shift_with_the_hole_eV": {"r²SCAN": -0.33, "LAK": -0.34, "HSE06": -0.35}}], "other_atoms_within_4_Å": {"columns": "the atom (and its neighbours), its distance from the defect in Å, its initial-state shift in r²SCAN, and the change in that from the perfect film, in eV", "rows": ["In 21 (5 O and 1 H, was 5 O) 1.97 -0.05 0.13", "O 80 (InZn3) 2.74 -0.36 -0.27", "O 83 (InGaZn, was In2GaZn) 2.86 -0.91 -0.47", "O 140 (InGaZn) 2.93 -0.11 -0.15", "O 87 (InGaZn) 2.94 0.13 0.06", "O 163 (In3Zn) 2.98 -0.17 -0.09", "O 86 (InGaZn) 3.13 -0.37 -0.02", "O 165 (InGaZn) 3.14 -0.08 0.06", "Zn 62 (4 O) 3.28 -0.27 -0.17", "Zn 54 (5 O, was 4 O) 3.28 -0.10 -0.14", "Ga 39 (4 O) 3.33 0.03 -0.02", "Zn 71 (5 O) 3.42 -0.08 -0.05", "Zn 69 (4 O) 3.71 -0.05 -0.13", "O 79 (InGaZn) 3.76 -0.19 -0.01", "In 14 (5 O) 3.78 0.17 -0.17", "Ga 34 (4 O) 3.90 0.10 0.08", "O 118 (Ga2Zn) 3.91 0.46 -0.05", "O 114 (In2Ga) 3.91 -0.62 -0.04", "O 153 (In3Zn) 3.92 -0.61 -0.10", "O 94 (In3GaZn, was In3Ga) 3.95 -0.35 -0.14"]}, "initial-state_shifts_in_r²SCAN_of_the_cell's_96_O": {"mean_change_from_the_perfect_film_of_the_13_within_4_Å_eV": -0.16, "greatest_eV": {"here": 0.67, "at_the_same_sites_in_the_perfect_film": 0.68}, "number_over_+0.8_eV": {"here": 0, "at_the_same_sites_in_the_perfect_film": 0}}, "rough_addition_to_the_shifts_beside_the_defect_if_it_were_alone,_with_no_background_or_free_carriers,_as_a_point_charge_in_the_film's_calculated_static_permittivity_eV": -0.2, "mean_seconds_for_one_hole_on_16_vCPUs,_with_the_last_two_starting_from_r²SCAN's_orbitals": {"the start in PBEsol": 192, "r²SCAN": 346, "LAK": 408, "HSE06": 2419}, "run_times": ["r²SCAN ground state, with core levels and field gradients, in VASP, 2 runs (168 to 169 atoms): 502 to 996 s each on 16 vCPUs (AMD EPYC).", "single points with a core hole in r²SCAN, then LAK, then HSE06, in VASP, 2 runs (169 atoms): 2,386 to 4,345 s each on 16 vCPUs (AMD EPYC, Intel Xeon).", "LAK ground state, with core levels and field gradients, in VASP (169 atoms): 845 s on 16 vCPUs (AMD EPYC).", "HSE06 ground state, with core levels and field gradients, in VASP (169 atoms): 1,942 s on 16 vCPUs (Intel Xeon)."]}